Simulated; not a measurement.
{"formula": "Ti5NbGa3", "space_group": "P6_3/mcm", "property": "magnetic ground state among collinear orders", "method": {"name": "r²SCAN", "program": "dft", "known_error": "On metals with no moment on V to Ni or in an f shell in our tests, it told rightly whether a magnet has a net moment or is an antiferromagnet in 4 of 7, gave moments to 7 of 18 that have no magnetic order, and made weak magnets' moments several times too large. Its competing phases and elements may have used any of our builds. Put on one zero, their energies agreed within 0.13 meV per atom in nine of ten, but about one magnetic run in fifty ended in another state."}, "notes": ["The moments are spins alone, and a site's is that within a sphere whose radius is about 0.4 of its atom's shortest bond.", "A label such as Ti1 counts that element's sites, in the structure's order.", "The polarisation is averaged over about 0.1 eV.", "r²SCAN can give a metal moments that are too large, or that the real one lacks, and can choose the wrong order."], "caution": "Some of these results are doubtful; see the notes after them.", "values": {"magnetic_order": "ferromagnetic", "kind_of_order_is_decided_in_this_method": true, "net_moment_μB_per_formula_unit": 1.44, "magnetisation_T": 0.12, "site_moments_μB": {"Ti1": [1.01, -0.19], "Ti2": 0.08, "Nb": [0.07, -0.03]}, "spin_polarisation_at_fermi_level_percent": 18, "list_of_orders": [{"order": "parallel spins (1.0 μB on only half of the Ti)", "energy_meV_per_magnetic_atom": -36}, {"order": "parallel spins (0.5 μB on Ti)", "energy_meV_per_magnetic_atom": 0}, {"order": "spins opposed in none of the Ti1–Ti1 pairs at 2.71 Å and all at 4.53 Å (0.4 μB on Ti)", "energy_meV_per_magnetic_atom": 10.2}, {"order": "spins opposed in none of the Ti1–Ti1 pairs at 2.71 Å and 1/3 at 4.53 Å (0.4 μB on Ti)", "energy_meV_per_magnetic_atom": 13.2}, {"order": "spins opposed in all of the Ti1–Ti1 pairs at 2.71 Å and 1/3 at 4.53 Å", "energy_meV_per_magnetic_atom": 14.7}]}, "structure": {"cell": {"a": 7.848, "c": 5.446}, "sites": [["Ti", "4d", "1/3", "2/3", 0], ["Ti", "6g", 0.3316, 0, 0.25], ["Nb", "2b", 0, 0, 0], ["Ga", "6g", 0.6643, 0, 0.25]], "relaxed_in": "r²SCAN", "starting_structure": "a calculated one from the Alexandria database"}, "ground_state": {"method": "r²SCAN", "program": "dft", "energy_above_hull_meV_per_atom": 0}, "notes_on_the_results": {"notes": ["By their coarse meshes of k-points, the list's energies can be several meV off.", "This is the lowest state found from 13 collinear starts. The list's distances and energies, per magnetic atom, are from rougher runs with fewer k-points, on the structure relaxed from parallel spins. With the two compared states relaxed and with the full k-points, the best other state lies 53 meV per magnetic atom higher. The list leaves out further states, from +14.1 up. The atoms that count as magnetic here are 1/5 of the Ti.", "In its magnetic order, a distortion shifts atoms by up to 0.03 Å, which is averaged out in the structure that is given."]}}